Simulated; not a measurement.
{"formula": "AgCl", "space_group": "Fm-3m", "property": "relaxed structure and ground state", "method": {"name": "BEEF-vdW", "program": "VASP 6.6.1", "in_general": "The crystal is relaxed with density functional theory in VASP, a plane-wave PAW code, using BEEF-vdW, a nonlocal van der Waals functional that was trained on molecules, solids and surfaces, with spin. DFT starts from a learned potential's guess (PET-MAD or PET-OMat) where that lies near the starting structure, and from the starting structure too where the guess goes far. A few collinear magnetic orders are tried wherever a moment survives, and the relaxation keeps the starting symmetry unless such an order lowers it. All this is at 0 K, for perfectly ordered crystals, without zero-point energy, spin–orbit coupling or a Hubbard U. VASP gives the energies, forces and stresses, and our own optimiser moves the atoms and the cell, with the stress corrected for the finite cutoff."}, "values": {"volume_Å3_per_atom": 23.18, "density_g_per_cm3": 5.13, "formation_energy_eV_per_atom": -0.586, "band_gap_eV": 1.21, "least_direct_gap_eV": 2.95, "magnetic_order": "none"}, "structure": {"cell": {"a": 5.702}, "sites": [["Ag", "4a", 0, 0, 0], ["Cl", "4b", 0.5, 0.5, 0.5]], "relaxed_in": "BEEF-vdW", "starting_structure": "a measured one from the Crystallography Open Database", "before_relaxation": {"space_group": "Fm-3m", "cell": {"a": 5.546}, "sites": [["Ag", "4a", 0, 0, 0], ["Cl", "4b", 0.5, 0.5, 0.5]]}}, "measured": ["Measured at an unlisted temperature: a = 5.546 Å (Hull and Keen, Physical Review B, 1999; COD 9011666). The relaxed volume is 8.7% larger."], "notes_on_the_results": {"notes": ["Relaxed AgCl: space group Fm-3m, 2 atoms in the primitive cell, 23.18 Å³ per atom, 5.13 g/cm³", "Neighbours: Ag has 6 Cl at 2.85 Å [AgCl₆ octahedron]. Cl has 6 Ag at 2.85 Å.", "Formation energy: −0.586 eV per atom, from fcc Ag (space group Fm-3m) and Cl₂ molecules.", "Magnetism: no moments survive from a start with parallel spins.", "Band gap (BEEF-vdW): 1.21 eV, indirect, from L to Γ. The least direct gap is 2.95 eV, at a point near k = (0.1, 0.09, 0). Here k is in the reciprocal axes of the conventional cell."]}, "run_times": {"this_calculation": ["VASP, BEEF-vdW single point, 2 runs (2 atoms): 13 s (432 k-points) and 15 s (5×5×5 k-mesh, spin-polarised, light settings) on 16 vCPUs.", "The learned potential PET-OMat, finite-difference Hessian to precondition DFT's relaxation (2 atoms): 8 s on 4 vCPUs (AMD EPYC).", "VASP, BEEF-vdW relaxation (2 atoms, 5×5×5 k-mesh, 3 steps): 24 s on 16 vCPUs (AMD EPYC).", "VASP, BEEF-vdW single point with band energies (2 atoms, 6×6×6 k-mesh, bands at 109 k-points): 31 s on 16 vCPUs (AMD EPYC).", "Together these used 23 vCPU-minutes."]}}